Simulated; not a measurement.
{"formula": "NbRh2Al3", "space_group": "P4/mmm", "property": "relaxed structure and formation energy", "method": {"name": "r²SCAN", "program": "dft", "known_error": "On alloys and other crystals with few anions or none in our tests, it missed measured formation enthalpies by 0.05 eV per atom and volumes by 1.5% on average. Its competing phases and elements may have used any of our builds. Put on one zero, their energies agreed within 0.13 meV per atom in nine of ten, but about one magnetic run in fifty ended in another state."}, "notes": ["A learned potential took the relaxation's first steps, and DFT finished it. No distortion of lower symmetry was looked for, except any that an order of spins or orbitals brings, so the crystal may be unstable against one.", "The hull is built from a list of measured and predicted phases of these elements, in the same method. Most of those were relaxed by a learned potential and then loosely by DFT, which in a few left the potential's cell as it was.", "In our tests the cohesive energies of 22 transition metals missed by 0.4 eV per atom on average, and a compound carries its elements' errors in proportion.", "The states at the Fermi level are averaged over about 0.1 eV.", "A label such as Al1 counts that element's sites, in the structure's order.", "The formation energy is relative to bcc Nb, fcc Rh and fcc Al.", "Our list of phases has no other structure of this formula, so none was compared."], "structure": {"cell": {"a": 2.952, "c": 9.883}, "sites": [["Nb", "1a", 0, 0, 0], ["Rh", "2g", 0, 0, 0.3473], ["Al", "1d", 0.5, 0.5, 0.5], ["Al", "2h", 0.5, 0.5, 0.197]], "relaxed_in": "r²SCAN", "before_relaxation": {"source": "a calculated one from the Alexandria database", "space_group": "P4/mmm", "cell": {"a": 2.977, "c": 9.908}, "sites": [["Nb", "1a", 0, 0, 0], ["Rh", "2g", 0, 0, 0.3467], ["Al", "1d", 0.5, 0.5, 0.5], ["Al", "2h", 0.5, 0.5, 0.1955]]}}, "values": {"formation_energy_eV_per_atom": -0.891, "energy_above_hull_meV_per_atom": 30, "cohesive_energy_eV_per_atom": 5.57, "band_gap_eV": 0.0, "states_at_fermi_level_per_eV_per_atom": 0.39, "unenhanced_sommerfeld_coefficient_mJ_per_K2_per_mol_of_atoms": 0.91, "density_g_per_cm3": 7.32, "volume_Å3_per_atom": 14.35, "magnetic_order": "none", "dimensions_of_bonding": 3, "is_polar": false, "nearest_neighbours_Å": {"Rh–Al": 2.56, "Nb–Al": 2.85}, "neighbours": {"Nb": "8 Al at 2.85 Å and 4 Nb at 2.95 Å [cuboctahedron]", "Rh": "8 Al (4 at 2.56 and 4 at 2.58 Å) and 5 Rh (4 at 2.95 and 1 at 3.02 Å)", "Al1": "8 Rh at 2.58 Å and 6 Al (4 at 2.95 and 2 at 2.99 Å)", "Al2": "4 Rh at 2.56 Å, 4 Nb at 2.85 Å and 5 Al (4 at 2.95 and 1 at 2.99 Å)"}, "shortest_distances_of_other_pairs_Å": {"Nb–Rh": 3.43}, "lowest_mixture_of_other_formulas": [{"formula": "RhAl", "space_group": "Pm-3m", "share_of_atoms": 0.5, "formation_energy_eV_per_atom": -1.167, "structure_is_from": "the Materials Project"}, {"formula": "Nb2RhAl3", "space_group": "P6_3/mmc", "share_of_atoms": 0.5, "formation_energy_eV_per_atom": -0.676, "structure_is_by_analogy": true}], "energy_above_that_mixture_meV_per_atom": 30}, "notes_on_the_results": {"notes": ["No lower state came from starting with parallel or opposed spins."]}, "run_times": {"relaxation_and_ground_state": ["The learned potential PET-MAD, first guess at the structure, which DFT may not use (6 atoms): 15 s on 4 vCPUs (AMD EPYC).", "r²SCAN single point, 11 runs: from 6 s (6 atoms, 400 k-points, light settings) to 19 s (12 atoms, 200 k-points, spin-polarised, light settings) on 4 vCPUs (AMD EPYC), summing to 2.0 min.", "r²SCAN relaxation (6 atoms, 486 k-points, 4 steps): 11 s on 4 vCPUs (AMD EPYC).", "r²SCAN relaxation (6 atoms, 1,014 k-points, 4 steps): 4 s on 16 vCPUs (AMD EPYC).", "r²SCAN single point with band energies (6 atoms, 484 k-points, bands at 247 k-points): 13 s on 4 vCPUs (AMD EPYC).", "Together these used 12 vCPU-minutes."]}}